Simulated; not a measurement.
{"film": "amorphous In–Ga–Zn oxide (In:Ga:Zn = 3:1:2)", "defect": "one or two trapped holes", "series": "Trapped holes in amorphous In–Ga–Zn oxide (In:Ga:Zn = 3:1:2), from site to site", "method": "Plane-wave PAW DFT in our DFT code, at the one k-point (¼, ¼, ¼) and at the film's own fixed lattice. r²SCAN found the structures, with the middle of a smooth cutoff at 330 eV in the searches and then at 540 eV. HSE06, DD-PBE0 and HISS are single points at those structures, at 510 eV. DD-PBE0 has 1/ε∞ = 0.26 of exact exchange, by the film's calculated ε∞, and HISS is a double range-separated hybrid. An even number of electrons was relaxed without spin, and then tested for a lower magnetic state in r²SCAN, but not in the hybrids. \"HSE06, relaxed\" is no single point, but has each structure converged again in HSE06. At each charge DFT relaxed starting structures about the site. Where a first round of those gave a form of the wanted sort, with an even number of electrons, a learned potential proposed more. The lowest form of that sort was taken, which needn't be the lowest in the cell. Where hops were searched, it then settled, step by step, into any lower minimum that it reaches with its charge kept, either over less than 0.2 eV or, if that minimum is no hop away, by a way no higher than its lowest hop. The film wasn't annealed about it. No atom comes or goes, and charge 0 is the perfect film. At +2 two O are bonded, as a peroxide. The first starts lay within about 3.5 Å of the chosen O, and were followed wherever they relaxed to. At +1 one hole is trapped, within 4.2 Å of the chosen O, and may lie on other atoms. A single hole counts as trapped if two atoms have at least 0.45 of its spin in r²SCAN, by Hirshfeld's moments. r²SCAN tends to spread a hole, and to distort the film too little about it. It may find none where a hybrid would, and the hybrids' single points may bind one too weakly. That, or a missed form, would make the correlation energy U too low. So a hole was also relaxed in HSE06 directly, with the metals pushed back from one O near the defect, and the spin set there. It began from r²SCAN's lowest minimum, or from the form with no hole, and r²SCAN's starts may include its result. In \"HSE06, relaxed\", levels and comparisons between sites take the lower of the two forms, unless that hole went over 4.2 Å away. Where it's over 0.1 eV the lower, those comparisons leave out the other methods' values that involve this charge, as a film's means always do. They leave out those values in every method where HSE06's hole didn't stay at the defect, and r²SCAN's lies over 0.2 eV above one that spread or went elsewhere. A formation energy has the Fermi level at the same method's conduction edge and has Kumagai and Oba's correction for a charge's images. A level (q/q′) is the Fermi level at which those charges' lowest forms tie. Unless they say otherwise, levels are counted from the same method's conduction edge in the perfect cell, with its atoms at rest, so a positive one is in the band. The valence edge is that cell's highest filled level, and a level under it means that the holes would rather be in the band. Two charges' forms may lie at different places, and what is calculated from both then includes the energy of that move. The edges are from a 2×2×2 mesh through Γ. Electrons that spread over more than a quarter of the atoms are the band's, and give no value. Atoms' charges and spins, lengths and harmonic wavenumbers are r²SCAN's, the last with all but the defect's own atoms held. A free energy adds the ideal gases, those atoms' modes and an O₂'s spin states, less the chosen O's three modes for each O of the film that those atoms include or replace, and no other change in the film's vibrations or edges. To see whether the glass itself had relaxed, each of r²SCAN's forms was undone and relaxed, which can miss a gain. A form one hop away wasn't, and may include one. It's the end of a hop that was recorded, and others may end lower. In, Ga and Zn count as bonded to O, F or N within 2.65, 2.35 and 2.5 Å, and to Cl within 0.35 more. Two anions are bonded within 2.1 Å, or 2.3 with Cl. A metal's count of O leaves out an added O₂. Its bond to O is broken or made if it passes that length by 0.15 Å on both sides. Coordinates are in Å from the middle of the defect's anions, or from the O that has most of a lone hole, as are a form's distances to the chosen site and to other forms. The film's change leaves out any atom that is added or taken out, with its bonds.", "film's_making": "The film is modelled by 7 cubic, periodic and stoichiometric cells of 168 atoms, with no surface and no hydrogen of their own. A learned potential cooled each from a melt, at 10 K/ps from 1,900 to 700 K, at no pressure. 1 more of this film's cells was dropped for beginning to crystallise. r²SCAN relaxed the cells to zero pressure, though a cube keeps a shear stress of about 1 GPa, and aged them: it put a vacancy (neutral, and +2) or a proton at each O, or a hydride beside each metal atom, relaxed, undid that and relaxed again, and kept any form that was over 0.04 eV lower with no O–O or metal–metal bond. A wider search can still find lower ones. A sputtered or ALD film isn't made so, and its structure may differ.", "known_errors": "At 30 sites of ten such defects in three compositions, r²SCAN's search was repeated with up to twice the starts and other random shakes. Of their 55 forms, 51 kept their energy within 0.05 eV. The other four differed by 0.3 to 0.5 eV (20 to 35% of r²SCAN's mean gap), two each way, so a search can miss a lower form. In cells four times as large, relaxed again in r²SCAN at the lower cutoff and with no new search, 55 formation energies moved by 0.13 eV, and 39 levels by 0.12 (root mean squares; both about 9% of that gap). Those of charged added O, of two holes and of two trapped electrons moved by up to 0.5. One lone hole spread further there. At the same structures, 16 r²SCAN levels differed in VASP by 0.04 eV, and 47 formation energies by 0.08 (root mean squares; 3 and 6% of that gap). From each method's conduction edge, 27 two-electron levels of added O, and of N, F or Cl in an O's place, lay on average 0.60 eV higher in r²SCAN than in the RPA with G₀W₀'s edge, and 0.42 higher in HSE06 (20 and 14% of G₀W₀'s gap). DD-PBE0's and HISS's differed from the RPA's by 2 and 4% of it (root mean squares).", "lab_check": "No energy or level of this defect in an amorphous film was compared with a measurement, so those and their trends with composition are unchecked. We found no sound measured energy of a peroxide of In, Ga or Zn. In crystals, the enthalpies of making Li₂O₂, SrO₂ and BaO₂ from their metals' oxides and O₂ were compared with measured ones, at 298 K and with r²SCAN's harmonic modes. HSE06's were too high by 0.29 eV for each added O (a root mean square; 49% of their size), which misses our bar of 0.2 eV, DD-PBE0's by 49%, HISS's by 41% and r²SCAN's by 27%. HSE06's changes between metals were off by 17% of the measured changes, within our bar of 50%. In crystalline β-Ga₂O₃ a spin resonance is put down to a hole that traps itself on one O, though that is disputed. r²SCAN's search found none there, which is a miss. HSE06's direct relaxation was added after that, and so doesn't count, but traps one, with its level 0.14 eV (3% of the gap) over the valence edge. HSE06's gap of amorphous InGaZnO₄ is 21% under measured ones, and DD-PBE0's and HISS's are 8 to 9% over.", "cell": {"atoms": "In36 Ga12 Zn24 O96", "side_Å": 12.86, "film's_density_g/cm³": 6.19}, "site": "cell 6, site 128, an O that was chosen for having the largest share of its cell's highest filled level in r²SCAN", "that_O_in_the_perfect_film": {"its_metals_(and_how_many_O_each_has)": "Zn at 1.93 Å (4 O), Zn at 1.95 Å (5 O), Zn at 2.12 Å (5 O), In at 2.22 Å (6 O)", "Bader_charge_e": -1.3, "electron's_potential_energy_over_the_mean_at_O_eV": 0.55, "atoms_within_3.5_Å_of_it_xyz": "O 0.00 0.00 0.00; Zn 0.15 0.78 1.76; Zn -1.36 0.10 -1.40; Zn 1.61 -0.26 -1.35; In 0.03 -2.04 0.89; O 1.89 -1.93 -0.23; O 1.40 -0.89 2.27; O 0.24 -0.16 -2.92; O -1.36 2.14 -1.51; O -2.96 0.38 0.00; O -1.71 1.34 2.30; O 2.38 1.57 -1.41; O -1.59 -1.77 2.22; In -2.24 2.42 0.46; O -1.00 -3.12 -0.58; In 0.83 2.94 -1.37; O -0.11 3.40 0.44; O -2.08 -1.40 -2.42"}, "cell's_gap_eV": {"r²SCAN": 1.11, "HSE06": 2.2, "DD-PBE0": 2.98, "HISS": 3.09, "HSE06, relaxed": 2.25}, "calculated_static_permittivity_in_the_correction": 13.9, "charges": [{"charge": "+2", "starting_structures": "46, of which 2 shared their charge with a band, or had no bond to hold it", "it_is": "a peroxide ion", "bonds": ["O–O at 1.495 Å"], "its_anions": [{"atom": "O", "its_metals_(and_how_many_O_each_has)": "Zn at 2.08 Å (5 O), In at 2.20 Å (6 O)", "Bader_charge_e": -0.69}, {"atom": "O", "its_metals_(and_how_many_O_each_has)": "In at 2.22 Å (5 O), In at 2.27 Å (5 O), Zn at 2.29 Å (5 O)", "Bader_charge_e": -0.74}], "from_the_chosen_site_Å": 3.11, "film's_change": {"furthest_move": "O by 1.30 Å", "move_over_0.5_Å": "2 O and 1 Zn", "bonds_broken": "1 In–O and 2 Zn–O", "bonds_made": "1 Zn–O"}, "atoms_within_3.5_Å_xyz": "O 0.26 -0.46 0.53; O -0.26 0.46 -0.53; In -2.22 -0.59 -0.41; Zn 0.40 -2.37 -0.25; In 1.37 0.66 2.08; In 1.03 0.46 -2.40; O 1.82 -1.35 -1.51; Zn -0.11 2.72 -0.28; O -1.46 -2.55 -0.97; O -2.56 -0.87 1.57; O 1.33 2.65 1.04; Zn 3.14 -0.95 -0.13; O 0.43 2.46 -2.18; O 3.17 0.66 0.89; O 0.01 -2.87 1.79; O -0.32 0.86 3.28", "its_own_atoms'_wavenumbers_cm⁻¹": [842, 457, 380, 313, 263, 219], "formation_energy_eV": {"r²SCAN": 2.44, "HSE06": 2.71, "DD-PBE0": 3.4, "HISS": 3.62, "HSE06, relaxed": 2.74}, "of_which_the_images'_correction_in_r²SCAN_eV": 0.42}, {"charge": "+1", "starting_structures": "11, of which 10 spread the hole over many atoms", "atoms_with_at_least_0.1_of_the_hole's_spin": [{"atom": "O", "its_metals_(and_how_many_O_each_has)": "Zn at 2.03 Å (5 O), In at 2.20 Å (6 O), In at 2.44 Å (6 O)", "Bader_charge_e": -0.85, "spin": 0.74}, {"atom": "O", "its_metals_(and_how_many_O_each_has)": "Ga at 1.87 Å (4 O), Zn at 2.17 Å (5 O), Zn at 2.18 Å (5 O), In at 2.20 Å (5 O)", "Bader_charge_e": -1.24, "spin": 0.13, "from_the_first_Å": 2.56}], "from_the_chosen_site_Å": 3.43, "film's_change": {"furthest_move": "O by 0.22 Å"}, "atoms_within_3.5_Å_xyz": "O 0.00 0.00 0.00; Zn 0.20 -1.80 -0.90; In 1.13 1.25 1.42; In -2.22 0.13 -1.01; O -0.23 -2.26 1.17; O -1.00 1.66 -1.89; O 1.55 -0.70 -2.13; O -2.79 -0.28 0.90; O -1.66 -1.96 -1.58; Zn 2.90 -0.36 -0.75; Ga -1.90 -1.63 1.73; O -0.57 1.45 2.64; O 2.90 1.29 0.20; In 0.76 1.10 -3.06; O 1.55 -0.45 2.94; O 1.02 3.21 0.43; Zn -0.35 3.31 -0.96", "formation_energy_eV": {"r²SCAN": 1.1, "HSE06": 1.37, "DD-PBE0": 1.7, "HISS": 1.73, "HSE06, relaxed": 1.38}, "of_which_the_images'_correction_in_r²SCAN_eV": 0.11, "the_hole_as_it_relaxed_in_HSE06_directly,_with_that_method's_lengths_and_spins": {"atoms_with_at_least_0.1_of_the_hole's_spin": [{"atom": "O", "its_metals_(and_how_many_O_each_has)": "Zn at 2.05 Å (5 O), In at 2.21 Å (6 O), In at 2.52 Å (6 O)", "spin": 0.85}], "from_the_chosen_site_Å": 3.4, "from_the_other_charges'_forms_Å": {"+2": 0.9}, "film's_change": {"furthest_move": "In by 0.23 Å"}, "formation_energy_eV": {"HSE06, relaxed": 1.38}}}], "between_the_charges'_forms_in_r²SCAN_Å": {"+2 and +1": 0.9}, "levels_from_the_conduction_edge_eV": {"(+2/0)": {"r²SCAN": -1.22, "HSE06": -1.35, "DD-PBE0": -1.7, "HISS": -1.81, "HSE06, relaxed": -1.37}, "(+2/+1)": {"r²SCAN": -1.34, "HSE06": -1.34, "DD-PBE0": -1.7, "HISS": -1.89, "HSE06, relaxed": -1.36}, "(+1/0)": {"r²SCAN": -1.1, "HSE06": -1.37, "DD-PBE0": -1.7, "HISS": -1.73, "HSE06, relaxed": -1.38}}, "those_levels_over_the_valence_edge_eV": {"(+2/0)": {"r²SCAN": -0.11, "HSE06": 0.84, "DD-PBE0": 1.28, "HISS": 1.28, "HSE06, relaxed": 0.88}, "(+2/+1)": {"r²SCAN": -0.24, "HSE06": 0.85, "DD-PBE0": 1.28, "HISS": 1.21, "HSE06, relaxed": 0.89}, "(+1/0)": {"r²SCAN": 0.01, "HSE06": 0.83, "DD-PBE0": 1.28, "HISS": 1.36, "HSE06, relaxed": 0.88}}, "correlation_energy_U,_the_second_electron's_level_less_the_first's_eV": {"r²SCAN": 0.24, "HSE06": -0.02, "DD-PBE0": 0.0, "HISS": 0.15, "HSE06, relaxed": -0.01}, "notes": ["In r²SCAN the level (+2/0) is under the valence edge, so that charge's holes would rather be in the band.", "In r²SCAN the level (+2/+1) is under the valence edge, so that charge's holes would rather be in the band."], "note_on_the_runs": "A run of rough relaxations has up to four, with the time of all and the steps of the longest.", "run_times": ["rough r²SCAN relaxations of a search, in our DFT code, 25 runs (168 atoms): 73 to 1,850 s each on 4 vCPUs (AMD EPYC, Intel Xeon).", "relaxations with a learned potential, and not DFT (168 atoms): 6 s on one shared H100.", "r²SCAN relaxation and single point, in our DFT code, 3 runs (168 atoms): 157 to 1,085 s each on 8 vCPUs (AMD EPYC, Intel Xeon).", "single points in HSE06, DD-PBE0, HISS, with the search for lower states, in our DFT code, 2 runs (168 atoms): 44 to 121 s each on one H100.", "HSE06 relaxation and single point, in our DFT code, 3 runs (168 atoms): 28 to 69 s each on one H100.", "r²SCAN force constants by finite differences, in our DFT code, 2 runs (168 atoms): 464 to 798 s each on 8 vCPUs (AMD EPYC, Intel Xeon).", "rough r²SCAN relaxations of a search, in our DFT code (168 atoms): 51 s on 8 vCPUs (AMD EPYC).", "single points in HSE06, DD-PBE0, HISS, with the search for lower states, in our DFT code (168 atoms): 40 s on one H200.", "HSE06 relaxation and single point, in our DFT code (168 atoms): 32 s on one H200.", "single points in r²SCAN, HSE06, DD-PBE0, HISS, with the search for lower states, in our DFT code (168 atoms): 137 s on one H200.", "single points in HSE06, with the search for lower states, in our DFT code (168 atoms): 41 s on one H200."]}